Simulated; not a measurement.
{"fragment": "SiH3F", "formula": "SiH3F", "face": "NiSi(111)", "about": "Part of a network of reactions for the thermal atomic layer deposition of NiSi on itself. The slab was cut from the crystal at rev-vdW-DF2's lattice (a = 5.156, b = 3.364, c = 5.600 Å), and is 8.2 Å thick, with its lowest 57% of atoms held and Ni and Si outermost. In rev-vdW-DF2 it had the lowest surface energy, by only 1 to 3%, of 39 endings of 9 low-index faces that aren't polar, each in its smallest cell, at chemical potentials midway between those of the film's equilibria with its two neighbouring solids. In rev-vdW-DF2's tests of this slab with Cl, CO and an adatom, a finer k-mesh than the energies' moved an energy of adsorption by up to 0.01 eV (0.8%), a wider cell (where the site was the same) by 0.009 eV (0.7%), and more held layers by 0.03 eV (2.3%), where the percentages are of those energies' mean size.", "method": "Plane-wave PAW DFT. rev-vdW-DF2 made the structures and vibrations, from starts that learned potentials proposed, and r²SCAN+rVV10, optB88-vdW and RPBE are single points on those structures. optB88-vdW is close kin to rev-vdW-DF2, so their agreement shows little, and RPBE has no dispersion, so it binds large fragments too weakly. A star marks what is adsorbed. Each fragment is alone in its cell on a clean face, where a film that grows is crowded and rough. Energies are electronic, with no zero-point energy unless they say so. The slab is Ni42Si48, with its lowest 51 atoms held, in a cell of 1.16 nm² by 25 Å, with a dipole correction. Its k-mesh is 2×2 shifted for structures and 3×3 shifted for energies, which are extrapolated from a Gaussian smearing of 0.2 eV. Each energy had a search for lower electronic states. rev-vdW-DF2's also tested for a magnet, and the other methods have spin only where it found one. Free molecules and solids were relaxed in rev-vdW-DF2 too, in cells and meshes of their own, and each method has one cutoff for them and the slab. Atoms count as bonded within 1.22 times the sum of their covalent radii plus 0.1 Å, and hollows of different stacking aren't told apart. Wavenumbers are with the slab held still, so by the reduced mass the stretch of a bond to one of its atoms is too low, by up to about half where that atom is much the lighter.", "search": "The learned potential PET-MAD relaxed 40 starts, which were made by bringing the free molecule down onto the face, so a form that lies behind a barrier isn't among them. It then tried 16 changes to the lowest. Another learned potential relaxed 96 more starts. DFT relaxed 5 of the proposed structures.", "known_errors": ["Against 9 binding energies of H, O and small molecules on Ru, Rh and Ir, derived from measurements, the mean absolute error was 0.33 eV (29% of the mean size) in rev-vdW-DF2, 0.49 (43%) in r²SCAN+rVV10, 0.33 (29%) in optB88-vdW and 0.29 (25%) in RPBE. In rev-vdW-DF2, all of them were too strong. RPBE's error is mostly that of NH₃ and two alkanes, which it binds too weakly or not at all. In rev-vdW-DF2, 7 differences between them of over 0.2 eV (0.61 on average) were 25% off, and 100% had the right sign. So rev-vdW-DF2 missed our pass mark (0.2 eV and 25%, with differences under 50% off and 85% right in sign). Trends between faces are barely tested. No measured case had a halogen, a precursor or a large ligand, or was on Mo or a compound.", "A random 75 early fragments were searched again, about three times as hard and from another seed. In rev-vdW-DF2 that found a state over 0.1 eV lower (3% of a mean formation energy) in 6 of them, by at most 0.8 eV. The larger ones among them had had about 50 to 65 starts on PET-MAD, where later ones have 112."], "first_starts_that_became_something_else_on_PET-MAD": {"SiH2F* + H*": 1}, "adsorption_energy_eV": {"reaction": "SiH3F(g) → SiH3F*", "rev-vdW-DF2": -0.31, "r²SCAN+rVV10": -0.33, "optB88-vdW": -0.34, "RPBE": 0.13, "range": "0.47 eV, 169% of their mean size (0.03 eV without RPBE)", "signs": "differ, but only by RPBE's"}, "formation_energy_eV": {"reaction": "HF(g) + SiH4(g) → SiH3F* + H2(g)", "rev-vdW-DF2": -1.41, "r²SCAN+rVV10": -1.48, "optB88-vdW": -1.51, "RPBE": -0.85, "range": "0.66 eV, 50% of their mean size (0.10 eV without RPBE)", "signs": "agree"}, "desorption": {"about": "Whole, by detailed balance with an ideal gas, assuming that every collision sticks with no barrier, on 15 sites a nm². It may react sooner. The adsorbate's atoms vibrate harmonically on a rigid slab, with imaginary modes and those under 50 cm⁻¹ raised to that, which understates the entropy of what is loosely bound.", "°C": [200, 300, 400], "rev-vdW-DF2_zero_point_change_on_adsorbing_eV": 0.01, "free_energy_of_adsorption_at_10_Pa_eV": {"rev-vdW-DF2": [0.75, 0.96, 1.16], "r²SCAN+rVV10": [0.73, 0.94, 1.14], "optB88-vdW": [0.72, 0.92, 1.13]}, "log10_rate_constant_per_s": {"rev-vdW-DF2": [12.0, 12.4, 12.7], "r²SCAN+rVV10": [11.8, 12.2, 12.5], "optB88-vdW": [11.7, 12.1, 12.4], "range": [0.3, 0.3, 0.3]}, "unbound_at_this_structure_or_too_weakly_bound_for_a_rate_in": ["RPBE"]}, "in_rev-vdW-DF2": {"bonded": "no bond to the slab", "bonds_to_the_slab_Å": "none, and the nearest contact is 2.50 Å", "own_bonds_Å": {"F1–Si2": 1.61, "Si2–H3": 1.51, "Si2–H4": 1.49, "Si2–H5": 1.49}, "bader_charge_e": -0.04, "bader_charges_e": {"F1": -0.85, "Si2": 2.8, "H3": -0.67, "H4": -0.66, "H5": -0.66}, "work_function_eV": {"clean": 4.92, "with_it": 5.13}, "largest_move_of_a_slab_atom_Å": 0.03, "wavenumbers_cm-1": "28 32 57 86 115 138 704 719 832 869 890 902 2020 2158 2192", "poses_and_their_eV_above_it_on_the_structures_mesh": [["no bond to the slab", 0.0], ["no bond to the slab", 0.04], ["no bond to the slab", 0.05]], "structure_Å": "F1 0.00 0.00 4.16; Si2 -0.81 0.03 2.77; H3 -0.04 -0.84 1.80; H4 -2.18 -0.49 3.00; H5 -0.81 1.44 2.27"}, "run_times": ["a search for a fragment's poses with the learned potential PET-MAD (95 atoms): 305 s on 16 vCPUs (AMD EPYC).", "relaxations with a learned potential, and not DFT (95 atoms): 13 s on one shared H100.", "rev-vdW-DF2 relaxation of a slab, 6 runs (90 to 95 atoms): 40 to 457 s each on 16 vCPUs (AMD EPYC).", "rev-vdW-DF2 single point on a slab, with a search for lower electronic states, 3 runs (90 to 95 atoms): 27 to 306 s each on 16 vCPUs (AMD EPYC).", "r²SCAN+rVV10 single point on a slab, with a search for lower electronic states, 2 runs (90 to 95 atoms): 126 to 199 s each on 16 vCPUs (AMD EPYC).", "optB88-vdW single point on a slab, with a search for lower electronic states, 2 runs (90 to 95 atoms): 44 to 76 s each on 16 vCPUs (AMD EPYC).", "RPBE single point on a slab, with a search for lower electronic states, 2 runs (90 to 95 atoms): 29 to 65 s each on 16 vCPUs (AMD EPYC).", "rev-vdW-DF2 force constants of an adsorbate by finite differences in the DFT code (95 atoms): 526 s on 16 vCPUs (AMD EPYC)."]}